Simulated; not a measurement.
{"fragment": "SiCl3N(CH3)2", "formula": "SiC2H6NCl3", "face": "IrSi(011)", "about": "Part of a network of reactions for the thermal atomic layer deposition of IrSi on itself. The slab was cut from the crystal at rev-vdW-DF2's lattice (a = 5.556, b = 3.295, c = 6.265 Å), and is 7.4 Å thick, with its lowest 50% of atoms held and Si outermost. In rev-vdW-DF2 it had the lowest surface energy, by only 1 to 3%, of 38 endings of 9 low-index faces that aren't polar, each in its smallest cell, at chemical potentials midway between those of the film's equilibria with its two neighbouring solids. In rev-vdW-DF2's tests of this slab with Cl, CO and an adatom, a finer k-mesh than the energies' moved an energy of adsorption by up to 0.03 eV (1.6%), and more held layers by 0.07 eV (4.1%), where the percentages are of those energies' mean size.", "method": "Plane-wave PAW DFT. rev-vdW-DF2 made the structures and vibrations, from starts that learned potentials proposed, and r²SCAN+rVV10, optB88-vdW and RPBE are single points on those structures. optB88-vdW is close kin to rev-vdW-DF2, so their agreement shows little, and RPBE has no dispersion, so it binds large fragments too weakly. A star marks what is adsorbed. Each fragment is alone in its cell on a clean face, where a film that grows is crowded and rough. Energies are electronic, with no zero-point energy unless they say so. The slab is Ir48Si48, with its lowest 48 atoms held, in a cell of 1.57 nm² by 25 Å, with a dipole correction. Its k-mesh is 2×2 shifted for structures and 2×2 shifted for energies, which are extrapolated from a Gaussian smearing of 0.2 eV. Each energy had a search for lower electronic states. rev-vdW-DF2's also tested for a magnet, and the other methods have spin only where it found one. Free molecules and solids were relaxed in rev-vdW-DF2 too, in cells and meshes of their own, and each method has one cutoff for them and the slab. Atoms count as bonded within 1.22 times the sum of their covalent radii plus 0.1 Å, and hollows of different stacking aren't told apart. Wavenumbers are with the slab held still, so by the reduced mass the stretch of a bond to one of its atoms is too low, by up to about half where that atom is much the lighter.", "search": "The learned potential PET-MAD relaxed 112 starts, which were made by bringing the free molecule down onto the face, so a form that lies behind a barrier isn't among them. It then tried 96 changes to the lowest. Another learned potential relaxed 144 more starts. DFT relaxed 5 of the proposed structures.", "known_errors": ["Against 9 binding energies of H, O and small molecules on Ru, Rh and Ir, derived from measurements, the mean absolute error was 0.33 eV (29% of the mean size) in rev-vdW-DF2, 0.49 (43%) in r²SCAN+rVV10, 0.33 (29%) in optB88-vdW and 0.29 (25%) in RPBE. In rev-vdW-DF2, all of them were too strong. RPBE's error is mostly that of NH₃ and two alkanes, which it binds too weakly or not at all. In rev-vdW-DF2, 7 differences between them of over 0.2 eV (0.61 on average) were 25% off, and 100% had the right sign. So rev-vdW-DF2 missed our pass mark (0.2 eV and 25%, with differences under 50% off and 85% right in sign). Trends between faces are barely tested. No measured case had a halogen, a precursor or a large ligand, or was on Mo or a compound.", "A random 75 early fragments were searched again, about three times as hard and from another seed. In rev-vdW-DF2 that found a state over 0.1 eV lower (3% of a mean formation energy) in 6 of them, by at most 0.8 eV. The larger ones among them had had about 50 to 65 starts on PET-MAD, where later ones have 112."], "adsorption_energy_eV": {"reaction": "SiCl3N(CH3)2(g) → SiCl3N(CH3)2*", "rev-vdW-DF2": -1.07, "r²SCAN+rVV10": -1.3, "optB88-vdW": -1.13, "RPBE": 0.32, "range": "1.62 eV, 170% of their mean size (0.23 eV without RPBE)", "signs": "differ, but only by RPBE's"}, "formation_energy_eV": {"reaction": "2 CH4(g) + NH3(g) + SiH4(g) + 3 HCl(g) → SiCl3N(CH3)2* + 6 H2(g)", "rev-vdW-DF2": -2.15, "r²SCAN+rVV10": -2.31, "optB88-vdW": -2.35, "RPBE": 0.13, "range": "2.48 eV, 143% of their mean size (0.20 eV without RPBE)", "signs": "differ, but only by RPBE's"}, "desorption": {"about": "Whole, by detailed balance with an ideal gas, assuming that every collision sticks with no barrier, on 15 sites a nm². It may react sooner. The adsorbate's atoms vibrate harmonically on a rigid slab, with imaginary modes and those under 50 cm⁻¹ raised to that, which understates the entropy of what is loosely bound.", "°C": [200, 300, 400], "rev-vdW-DF2_zero_point_change_on_adsorbing_eV": 0.04, "free_energy_of_adsorption_at_10_Pa_eV": {"rev-vdW-DF2": [0.41, 0.7, 0.99], "r²SCAN+rVV10": [0.17, 0.47, 0.76], "optB88-vdW": [0.34, 0.63, 0.92]}, "log10_rate_constant_per_s": {"rev-vdW-DF2": [8.1, 9.9, 11.1], "r²SCAN+rVV10": [5.6, 7.8, 9.4], "optB88-vdW": [7.4, 9.3, 10.6], "range": [2.5, 2.1, 1.7]}, "unbound_at_this_structure_or_too_weakly_bound_for_a_rate_in": ["RPBE"]}, "in_rev-vdW-DF2": {"bonded": "N to 1 Si", "bonds_to_the_slab_Å": {"N5–Si(s)": [2.15]}, "own_bonds_Å": {"C1–N5": 1.5, "N5–C6": 1.5, "N5–Si10": 1.8, "Si10–Cl11": 2.03, "Si10–Cl12": 2.03, "Si10–Cl13": 2.05}, "bader_charge_e": -0.01, "bader_charges_e": {"C1": 0.25, "N5": -1.48, "C6": 0.24, "Si10": 2.89, "Cl11": -0.73, "Cl12": -0.73, "Cl13": -0.72}, "work_function_eV": {"clean": 4.95, "with_it": 4.21}, "largest_move_of_a_slab_atom_Å": 0.13, "wavenumbers_cm-1": "17 30 38 70 76 97 127 163 186 208 221 233 265 282 323 331 434 451 583 610 634 856 974 1076 1086 1142 1201 1384 1409 1415 1421 1437 1443 2926 2927 3007 3009 3029 3040", "poses_and_their_eV_above_it_on_the_structures_mesh": [["N to 1 Si", 0.0], ["N to 1 Si", 0.02]], "structure_Å": "C1 0.00 0.00 2.55; H2 -0.59 0.74 1.99; H3 -0.18 0.13 3.63; H4 -0.30 -1.00 2.23; N5 1.45 0.22 2.25; C6 1.80 1.64 2.62; H7 1.47 1.84 3.65; H8 1.28 2.31 1.92; H9 2.88 1.80 2.53; Si10 2.50 -0.90 3.20; Cl11 1.86 -2.82 3.04; Cl12 4.42 -0.69 2.60; Cl13 2.34 -0.37 5.17; Si(s) 1.69 0.02 0.12"}, "run_times": ["a search for a fragment's poses with the learned potential PET-MAD (109 atoms): 939 s on 16 vCPUs (AMD EPYC).", "relaxations with a learned potential, and not DFT (109 atoms): 20 s on one shared H100.", "rev-vdW-DF2 relaxation of a slab, 6 runs (96 to 109 atoms): 55 to 289 s each on 16 vCPUs (AMD EPYC, Intel Xeon).", "rev-vdW-DF2 single point on a slab, with a search for lower electronic states, 3 runs (96 to 109 atoms): 29 to 449 s each on 16 vCPUs (AMD EPYC, Intel Xeon).", "r²SCAN+rVV10 single point on a slab, with a search for lower electronic states, 2 runs (96 to 109 atoms): 116 to 831 s each on 16 vCPUs (AMD EPYC, Intel Xeon).", "optB88-vdW single point on a slab, with a search for lower electronic states, 2 runs (96 to 109 atoms): 31 to 423 s each on 16 vCPUs (AMD EPYC, Intel Xeon).", "RPBE single point on a slab, with a search for lower electronic states, 2 runs (96 to 109 atoms): 21 to 170 s each on 16 vCPUs (AMD EPYC, Intel Xeon).", "rev-vdW-DF2 force constants of an adsorbate by finite differences in the DFT code, 3 runs (109 atoms): 827 to 1,178 s each on 16 vCPUs (Intel Xeon)."]}